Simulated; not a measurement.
{"formula": "ZrIrCuSn", "space_group": "F-43m", "property": "effective masses", "method": {"name": "r²SCAN without spin–orbit coupling or phonons, as the bare bands' conductivity masses, averaged over each edge's carriers at 300 K", "program": "The DFT code and BoltzTraP2 26.3.1"}, "notes": ["The distance to the next band is the least at one k-point, among the states within 0.1 eV of the edge.", "Spin–orbit coupling on its heavy atoms can change the masses markedly.", "Coordinates of k are in the reciprocal axes of the conventional cell.", "The remaining notes are on the crystal's structure and ground state.", "In an intermetallic compound, boride, carbide or silicide of a transition metal, the gap in r²SCAN can be too wide as well as too narrow."], "caution": "Some of these results are doubtful; see the notes after them.", "structure": {"cell": {"a": 6.468}, "sites": [["Zr", "4a", 0, 0, 0], ["Ir", "4c", 0.25, 0.25, 0.25], ["Cu", "4d", 0.75, 0.75, 0.75], ["Sn", "4b", 0.5, 0.5, 0.5]], "relaxed_in": "r²SCAN", "starting_structure": "a calculated one from the Open Quantum Materials Database"}, "values": {"electron_mass_mₑ": 1.2, "electron_density_of_states_mass_mₑ": 3.4, "effective_density_of_conduction_states_at_300_K_per_cm3": 1.6e+20, "conduction_bottom_at": "X", "distance_to_the_next_conduction_band_eV": 0.95, "hole_mass_mₑ": 0.55, "hole_density_of_states_mass_mₑ": 4.5, "effective_density_of_valence_states_at_300_K_per_cm3": 2.4e+20, "valence_top_at": "near k = (0.39, 0.39, 0.01)", "distance_to_the_next_valence_band_eV": 0.0}, "ground_state": {"method": "r²SCAN", "program": "dft", "energy_above_hull_meV_per_atom": 97, "magnetic_order": "none"}, "notes_on_the_results": {"notes": ["The gap of these bands, 0.30 eV, is well under HSE06's with spin–orbit coupling, 0.78, so their edges may be other states than the real ones, or have other shapes."], "on_the_method": {"known_error": "These bands' gap is far from HSE06's, which our tests don't cover, and a light band's mass can then be off by a factor of two or more."}}, "run_times": {"this_property": ["r²SCAN single point with band energies, 7 runs (4 atoms, 7×7×7 k-mesh): from 3 s (bands at 1 k-point) to 39 s (bands at 190 k-points) on 4 vCPUs, summing to 1.7 min.", "BoltzTraP2, band interpolation and Boltzmann transport (4 atoms, 3 bands, 680 irreducible k-points): 44 s on 4 vCPUs (AMD EPYC).", "Together these used 9.8 vCPU-minutes."]}}